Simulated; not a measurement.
{"formula": "BaSr2MnSe4", "space_group": "Cmcm", "property": "magnetic ordering temperature, exchange couplings and magnons", "method": {"name": "r²SCAN linear response, with a classical Monte Carlo", "program": "The DFT code and UppASD 6.0.2", "known_error": "On insulators it came within a fifth of the measured ordering temperature for 10 of 16 in our first test, but within a quarter for only 3 of 11 in a second, where it gave 0.5 to 5 times the measured one."}, "notes": ["The spins are turned slightly, with all the electrons free to relax, and the energy is mapped on E = −Σ J e·e over pairs of unit vectors, so a positive J favours parallel spins.", "The response is on a k-mesh of 24 points, with 332 empty bands and a smearing of 0.05 eV.", "The Curie–Weiss temperature is much rougher than an ordering temperature, and can have the wrong sign where couplings compete.", "A coupling's neighbours are the number of such pairs that an atom of its first site has, on average.", "With the same couplings, quantum spins S would have mean-field and Curie–Weiss temperatures (S + 1)/S times as large as these classical ones.", "For Cr, Mn, Fe and Ni, r²SCAN's couplings are about 1.1 to 1.7 times too strong (judging by Alaei et al., arXiv:2504.15764). Classical spins order too low, which partly hides that in the temperature.", "The remaining notes are on the crystal's structure and ground state.", "Without a U, the gap in r²SCAN+rVV10 of a compound with moments on an open d shell can be several times too narrow.", "r²SCAN+rVV10 can choose the wrong magnetic order, or give one to a crystal that really has none."], "caution": "Some of these results are doubtful; see the notes after them.", "structure": {"cell": {"a": 4.357, "b": 14.578, "c": 15.095}, "sites": [["Ba", "4c", 0, 0.1129, 0.25], ["Sr", "8f", 0, 0.3686, 0.0522], ["Mn", "4c", 0, 0.8424, 0.25], ["Se", "4a", 0, 0, 0], ["Se", "4c", 0, 0.4371, 0.25], ["Se", "8f", 0, 0.2688, 0.6249]], "relaxed_in": "r²SCAN+rVV10", "starting_structure": "a calculated one from the Alexandria database"}, "values": {"neel_temperature_K": null, "mean_field_temperature_K": 132, "curie_weiss_temperature_K": -152, "model_keeps_the_order": true, "magnon_bandwidth_meV": 15, "mean_spins_with_what_they_induce_μB": {"Mn": 4.94}, "chief_couplings": [{"pair": "Mn–Mn", "distance_Å": 4.36, "neighbours": 2, "spins": "opposed", "J_meV": -17.0}, {"pair": "Mn–Mn", "distance_Å": 7.61, "neighbours": 4, "spins": "half opposed", "J_meV": -0.5}, {"pair": "Mn–Mn", "distance_Å": 8.3, "neighbours": 4, "spins": "half opposed", "J_meV": -0.7}]}, "ground_state": {"method": "r²SCAN+rVV10", "program": "dft", "energy_above_hull_meV_per_atom": 39, "magnetic_order": "antiferromagnetic"}, "notes_on_the_results": {"notes": ["In this calculation it is an insulator.", "All of one atom's couplings add up to: Mn +34.1 meV. In such a sum each counts as positive where it favours this order. The model fades them out between 7 and 14 Å, and each sum is of the faded ones, though the chief couplings are given whole. In the model, parallel spins lie 37 meV per spin above this order, with the structure held.", "This order isn't quite stable in the model, but cooling it in UppASD finds nothing that is lower by a thousandth of its energy.", "In a classical Monte Carlo (UppASD) it orders at 15 K, against 132 K in mean field. Many other orders have almost the same energy, and the order in which the simulated sample began may only be frozen in, so the Monte Carlo's figure is an upper bound.", "The magnons are from linear spin-wave theory without anisotropy, and long waves travel at 6.9 km/s in the fastest direction and 0.58 in the slowest. But the long waves depend too much on distant couplings for that to be given as a value."]}, "run_times": {"this_property": ["r²SCAN single point (32 atoms, 20 k-points, spin-polarised, light settings): 13 s on 16 vCPUs (AMD EPYC).", "r²SCAN single point with exchange couplings (32 atoms, 24 k-points, spin-polarised): 6.0 min on 32 vCPUs (AMD EPYC).", "UppASD, classical Heisenberg Monte Carlo temperature scan with the model's ground state and spin waves (4 spins and 92 couplings per cell, supercells of some thousands of spins): 37 s on 16 vCPUs (AMD EPYC).", "Together these used 3.4 vCPU-hours."]}}